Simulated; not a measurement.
{"formula": "Mn3FeAs4", "space_group": "P2/m", "property": "orbital make-up of the electronic states", "method": {"name": "r²SCAN, with Löwdin's projections of the states", "program": "our DFT code", "known_error": "In our tests on 61 crystals, our DFT code and VASP agreed within 0.05 eV on a centre and 1 point on a share nine times in ten, but another choice of orbitals often changes a share by 10 to 60% of itself, and typically moves a centre by 0.1 eV, or by 0.3 for an early metal's d and 0.7 for a metal's p."}, "notes": ["Our DFT code projects the states on free atoms' orbitals, made orthogonal by Löwdin's method, and our own script averages over energy, so counts and shares are approximate.", "A shell's centre is the mean energy of the middle 80% of its filled states, over all its element's atoms, and its marks are the means around their 10% and 90% points. Its count includes its share of the bonds, so a formally empty shell has one too.", "Energies are from the Fermi level, and states are counted down to −12 eV, or −17 for As 4s and As 4p. A shell may have gaps between its marks, so its centre is a mean and needn't be a level. Weight in a distant band can pull a mark far out, and the centre too.", "Densities of states are of both spins, and are converged to about 5%, except beside narrow peaks and in dips. Those at the Fermi level are averaged over about 0.1 eV, so beside a steep edge they take in its tail.", "The rest of the states lies in shells that aren't named, such as most elements' outer s, or in no orbital, as between the atoms. Most metals' empty p shells aren't projected on, so their neighbours' counts and shares take in part of that weight.", "The remaining notes are on the crystal's structure and ground state.", "r²SCAN puts the magnetic metals Cr, Fe and Co too low in energy beside many of their compounds, so one that has been made can seem unstable, most of all where that element is among its competing phases.", "r²SCAN can give a metal moments that are too large, or that the real one lacks, and can choose the wrong order.", "r²SCAN's large moments on Mn made several metals' volumes over 5% too large in our tests."], "structure": {"cell": {"a": 5.545, "b": 3.749, "c": 6.441, "beta": 90.14}, "sites": [["Mn", "1a", 0, 0, 0], ["Mn", "1d", 0.5, 0, 0], ["Mn", "1f", 0, 0.5, 0.5], ["Fe", "1h", 0.5, 0.5, 0.5], ["As", "2m", 0.257, 0, 0.338], ["As", "2n", 0.2538, 0.5, 0.8309]], "relaxed_in": "r²SCAN", "starting_structure": "a calculated one from the Alexandria database"}, "values": {"filled_shells": {"Mn 3d": {"electrons_per_atom": 5.6, "centre_eV": -3.36, "lower_mark_eV": -5.0, "upper_mark_eV": -1.4}, "Fe 3d": {"electrons_per_atom": 6.7, "centre_eV": -2.86, "lower_mark_eV": -4.8, "upper_mark_eV": -0.5}, "As 4s": {"electrons_per_atom": 1.8, "centre_eV": -11.53, "lower_mark_eV": -12.7, "upper_mark_eV": -7.1}, "As 4p": {"electrons_per_atom": 3.9, "centre_eV": -3.74, "lower_mark_eV": -5.9, "upper_mark_eV": -1.3}}, "states_at_the_fermi_level_per_eV_per_atom": 0.42, "mean_states_per_eV_per_atom_in_ranges_from_the_fermi_level": {"−1.5 to 0 eV": 0.45, "−0.3 to 0 eV": 0.55, "0 to 0.3 eV": 0.34, "0 to 1.5 eV": 0.74}, "shares_at_the_fermi_level_percent": {"As 4p": 35, "Fe 3d": 29, "Mn 3d": 27, "As 4s": 3, "the rest": 5}, "states_at_the_fermi_level_per_eV_per_atom_of_its_element": {"Mn 3d": 0.31, "Fe 3d": 0.98, "As 4s": 0.025, "As 4p": 0.3}}, "ground_state": {"method": "r²SCAN", "program": "our DFT code", "energy_above_hull_meV_per_atom": 29, "magnetic_order": "ferromagnetic"}, "notes_on_the_results": {"notes": ["Within 1.5 eV of the Fermi level the density of states, per eV and atom and averaged over about 0.1 eV, is highest (1.11) at the upper end of that range. Within 1.5 eV of the Fermi level it is lowest (0.31) at −1.10 eV.", "The remaining notes are on the crystal's structure and ground state.", "The crystal's relaxation began in space group Pm with 8 atoms in the primitive cell, and ended within 0.03 Å of the higher symmetry of space group P2/m."]}, "run_times": {"this_property": ["Our DFT code, r²SCAN single point with density of states (8 atoms, 420 k-points, 2,160-point k-mesh for the density of states, spin-polarised): 2.5 min on 16 vCPUs (AMD EPYC)."]}}